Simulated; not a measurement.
{"formula": "Cs3RbAu2H6", "space_group": "P-3m1", "property": "effective masses", "method": {"name": "r²SCAN+rVV10 without spin–orbit coupling or phonons, as the bare bands' conductivity masses, averaged over each edge's carriers at 300 K", "program": "The DFT code and BoltzTraP2 26.3.1", "known_error": "In our tests against HSE06 with spin–orbit coupling, r²SCAN's mean masses were 8% off for the electrons of 12 semiconductors and 13% off for the holes of nine, which were mostly too light."}, "notes": ["A carrier's mass is the harmonic mean over directions.", "The distance to the next band is the least at one k-point, among the states within 0.1 eV of the edge.", "Coordinates of k are in the reciprocal axes of the conventional cell.", "The remaining notes are on the crystal's structure and ground state.", "The gap in r²SCAN+rVV10 is typically 20 to 30% too narrow, by our tests."], "structure": {"cell": {"a": 6.746, "c": 7.392}, "sites": [["Cs", "1a", 0, 0, 0], ["Cs", "2d", "1/3", "2/3", 0.259], ["Rb", "1b", 0, 0, 0.5], ["Au", "2d", "1/3", "2/3", 0.7376], ["H", "6i", 0.1868, 0.8132, 0.7358]], "relaxed_in": "r²SCAN+rVV10", "starting_structure": "a calculated one from the Alexandria database"}, "values": {"electron_mass_mₑ": 1.3, "electron_masses_by_direction_mₑ": {"in the ab plane": 1.9, "along c": 0.78}, "electron_density_of_states_mass_mₑ": 1.9, "effective_density_of_conduction_states_at_300_K_per_cm3": 6.5e+19, "conduction_bottom_at": "near k = (0, 0, 0.37)", "distance_to_the_next_conduction_band_eV": 0.21, "hole_mass_mₑ": 0.86, "hole_masses_by_direction_mₑ": {"in the ab plane": 0.74, "along c": 1.2}, "hole_density_of_states_mass_mₑ": 1.3, "effective_density_of_valence_states_at_300_K_per_cm3": 3.8e+19, "valence_top_at": "K", "distance_to_the_next_valence_band_eV": 0.38}, "ground_state": {"method": "r²SCAN+rVV10", "program": "dft", "energy_above_hull_meV_per_atom": 49, "magnetic_order": "none"}, "run_times": {"this_property": ["r²SCAN+rVV10 single point with band energies, 3 runs (12 atoms, 36 k-points): from 12 s (bands at 3 k-points) to 20 s (bands at 27 k-points) on 4 vCPUs (Intel Xeon), summing to 44 s.", "r²SCAN+rVV10 single point with band energies, 4 runs (12 atoms, 36 k-points): from 12 s (bands at 167 k-points) to 27 s (bands at 320 k-points) on 16 vCPUs (Intel Xeon), summing to 68 s.", "BoltzTraP2, band interpolation and Boltzmann transport (12 atoms, 5 bands, 411 irreducible k-points): 11 s on 4 vCPUs (AMD EPYC).", "Together these used 22 vCPU-minutes."]}}